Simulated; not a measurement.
{"what": "The least recoil energy that knocks Cl off a surface, as in sputtering and in the ion step of plasma atomic layer etching", "surface": "hydroxylated monoclinic HfO₂(001), with 7.6 bridging OH per nm², then modified (added HCl: 6 in the cell, or 5.7 per nm²)", "kick": "It's given to the Cl atom, along the outward normal.", "series": "Other records change the material, its ending, the modifier, its coverage, the kicked atoms or the angle.", "method": "Born–Oppenheimer molecular dynamics in plane-wave PAW DFT, with r²SCAN in VASP, a cutoff of 400 eV and no dipole correction. It has Γ alone, Gaussian smearing of 0.08 eV, whose free energy it follows, and the PAW files Cl, H, Hf_pv and O.", "search": "The kicked atoms are given one common velocity, and the rest start still, at 0 K. Velocity Verlet moves them on VASP's forces, with no thermostat and a time step that keeps each move under about 0.1 Å. As bonds stretch, the electrons are solved again from spin-polarised starts, and a lower state is taken. A trial near the threshold then goes back to about where that state became the lower. The energy that it still gains is added to the outward motion of the kicked atoms and their ligands. A trial ends once the leading atom has turned back, or has come clear, with whatever it carries, by 2.5 Å more than the covalent radii's sum and at least 4 Å, or by 0.8 Å less once it's over the whole slab and pulled by under 0.2 eV/Å. One that does neither in 1.6 ps or 700 steps, or that nears the slab's next image, counts as not leaving. One that is clear counts as leaving if it has energy to spare. That is its kinetic energy along the normal, less the binding that remains and the numerical drift of the total energy, of which a hot molecule, or one with atoms that weren't kicked, is charged only its rise's share. The binding comes from the slab and the fragment calculated apart, each neutral and as it stands. Kicks are tried until one that takes it off and one that doesn't lie within 6%. That assumes that a stronger kick never does less, which can fail where the atom runs into others or can take them with it. Where that seemed likely, a weaker kick was tried too.", "limits": "This is one site and one direction, and counts only the first flight. What leaves is taken to be neutral, and the electrons stay in their lowest state that was found. Their total spin is free to change, which a real flight may be too quick for, and would then cost more. There are no vibrations, which would spread the threshold, and no spin–orbit coupling, which would lower it for a heavy open-shell atom. It isn't the ion energy at which sputtering begins, since an ion passes on only part of its energy, and that has to be turned outwards.", "check_against_measurements": "Three thresholds in r²SCAN were checked against electron-beam damage. A threshold's largest part is the energy to free an atom, which was checked by 24 elements' cohesive energies, without zero-point or spin–orbit terms. In r²SCAN those are a mean of 0.36 eV (6%) off, and the differences between elements 0.51 eV (25%), of which 94% have the right sign. The three thresholds meet the marks that were set beforehand, and those differences miss theirs, of 20%. Neither check has a surface of this sort, so it's unchecked.", "slab": "Hf₃₂Cl₆H₂₂O₇₂, over 106 Å². The slab was cut from the bulk crystal, with 4 trilayers, of which the lowest is held. Water was split on it, at places that were sought with the learned potential PET-MAD and ranked in r²SCAN+rVV10. Its back has the same ending, which is held too. The modified layer is the lowest, in r²SCAN+rVV10 in our DFT code, of those that learned potentials proposed after 12,732 trial structures. A plasma leaves a layer that is less ordered, and often thicker. Its lattice is r²SCAN+rVV10's, from our DFT code. Its free atoms were relaxed in r²SCAN in VASP, to a largest force of 0.03 eV/Å.", "threshold_in_r²SCAN": {"eV": 5.45, "between_eV": [5.305, 5.597], "found": "where the spare energy vanishes, by interpolation", "the_Cl_leaves_just_above_it_as": "Cl", "ratio_to_the_frozen_removal_energy": 0.99}, "the_kicked_atoms": {"about": "In r²SCAN, before the kick. Bonds are judged by distance, up to 1.25 times the covalent radii's sum, but none is counted between a compound's cations, and only one for an H on a non-metal. Bader's charges scatter by about 0.1 e between like atoms.", "kicked_mass_Da": 35.5, "depth_of_the_Cl_under_the_highest_atom_Å": 0.0, "bonds_to_the_rest_Å": "none", "nearest_contact": "Cl–H, at 1.91 Å. With no bond by that rule, it may still be held by its charge or by hydrogen bonds.", "Bader_charges_e": {"the_kicked_Cl": -0.73}, "the_slab's_gap_on_these_k_points_eV": 4.31}, "frozen_removal_energy": {"about": "The energy to take the kicked atoms far away with every atom frozen, theirs and the slab's, as single points on the r²SCAN structure. The slab and the free atoms are each neutral, and each the lowest that a few starting spins led to. The other methods start from r²SCAN's electronic states, and only rVV10 has long-range dispersion. Nothing relaxes, so it's more than a desorption energy.", "eV": {"r²SCAN": 5.53, "r²SCAN+rVV10": 5.63, "PBEsol": 5.63, "RPBE": 5.1, "HSE06": 5.52}, "the_methods": "agree that it costs energy", "spread_eV": 0.53, "spread_%_of_r²SCAN's": 9.6, "moments_in_r²SCAN_μB": {"free Cl": 1, "the slab that is left": 0.97}}, "trials_in_r²SCAN": [{"kick_eV": 2.652, "outcome": "the Cl turned back", "after_fs": 147, "steps_calculated": 98, "highest_rise_Å": 2.21, "drift_of_the_total_energy_%_of_the_kick": 1.3}, {"kick_eV": 5.305, "outcome": "Cl comes clear, but would fall back", "after_fs": 72, "steps_calculated": 48, "highest_rise_Å": 3.04, "kinetic_energy_along_the_normal_eV": 2.05, "binding_that_remains_eV": 2.14, "spare_eV": -0.16, "drift_of_the_total_energy_%_of_the_kick": 1.2}, {"kick_eV": 5.597, "outcome": "Cl leaves", "after_fs": 67, "steps_calculated": 45, "highest_rise_Å": 2.99, "kinetic_energy_along_the_normal_eV": 2.36, "binding_that_remains_eV": 2.14, "spare_eV": 0.16, "drift_of_the_total_energy_%_of_the_kick": 1.1}, {"kick_eV": 8.035, "outcome": "Cl leaves", "after_fs": 48, "steps_calculated": 33, "highest_rise_Å": 2.81, "kinetic_energy_along_the_normal_eV": 4.84, "binding_that_remains_eV": 2.2, "spare_eV": 2.58, "drift_of_the_total_energy_%_of_the_kick": 0.8}], "the_slowest_flight_that_left": {"about": "In r²SCAN, after the kick of 5.597 eV. The rise, the kinetic energy and the pull are along the normal, for the centre of mass of the kicked atoms with any ligands that hung on them, less any that have broken away. Their moment is that within the PAW spheres, which hold only part of it.", "columns": ["fs", "rise_Å", "kinetic_energy_eV", "the_cell's_potential_energy_eV", "pull_back_eV_per_Å", "moment_μB"], "rows": [[10.3, 0.56, 5.1, 0.49, 1.41, 0.0], [19.3, 1.02, 4.4, 1.12, 1.55, 0.0], [29.8, 1.51, 3.69, 1.8, 1.32, 0.0], [41.8, 2.02, 3.08, 2.41, 1.04, 0.0], [55.3, 2.55, 2.63, 2.91, 0.7, 0.0]], "hardest_pull_eV_per_Å": 1.56, "at_a_rise_of_Å": 0.94, "as_Cl_comes_clear": {"angle_from_the_normal_deg": 5, "kinetic_energy_of_its_sideways_motion_eV": 0.02, "kinetic_energy_of_the_slab_eV": 0.14, "largest_move_of_an_atom_of_the_slab_Å": 0.74}}, "least_energy_of_a_particle_that_could_give_the_kick": {"about": "By the kinematics of one elastic head-on collision, from the r²SCAN threshold. They hold only for one direct hit from behind the atom, as by an electron that has crossed a thin foil, and aren't thresholds for a plasma's ions.", "an_ion_eV": {"He": 15.0, "Ne": 5.9, "Ar": 5.47, "Kr": 6.53, "Xe": 8.14}, "an_electron_keV": 81.6}, "tests_of_the_method": {"The frozen removal energy in r²SCAN on a shifted 2×2 mesh": {"eV": 5.57, "difference_eV": 0.05, "difference_%": 0.9}}, "structure": {"about": "In Å, with atoms counted from 0.", "cell": [[10.179, 0.0, 0.0], [0.0, 10.368, 0.0], [0.0, 0.0, 27.1]], "symbols": ["H", "H", "H", "H", "O", "O", "O", "O", "H", "H", "H", "H", "O", "O", "O", "O", "O", "O", "O", "O", "Hf", "Hf", "Hf", "Hf", "Hf", "Hf", "Hf", "Hf", "O", "O", "O", "O", "O", "O", "O", "O", "O", "O", "O", "O", "Hf", "Hf", "Hf", "Hf", "O", "O", "O", "O", "O", "O", "O", "O", "Hf", "Hf", "Hf", "Hf", "O", "O", "O", "O", "O", "O", "O", "O", "Hf", "Hf", "Hf", "Hf", "O", "O", "O", "O", "O", "O", "Cl", "H", "H", "Cl", "Cl", "H", "H", "H", "H", "H", "O", "O", "O", "O", "Hf", "Hf", "Hf", "Hf", "O", "O", "O", "O", "O", "O", "O", "O", "Hf", "Hf", "Hf", "Hf", "O", "O", "O", "O", "O", "O", "O", "O", "Hf", "Hf", "Hf", "Hf", "O", "O", "O", "O", "O", "O", "Cl", "H", "H", "Cl", "H", "H", "H", "H", "Cl", "H"], "positions": [[8.379, 7.145, 2.0], [3.289, 7.146, 2.0], [3.292, 1.962, 2.0], [8.381, 1.962, 2.001], [8.919, 6.507, 2.472], [3.829, 6.508, 2.472], [8.92, 1.324, 2.473], [3.831, 1.323, 2.473], [0.564, 5.377, 2.64], [0.565, 0.193, 2.641], [5.654, 0.192, 2.641], [5.653, 5.374, 2.643], [9.429, 9.07, 2.774], [4.34, 9.07, 2.774], [9.429, 3.885, 2.775], [4.339, 3.886, 2.775], [1.187, 5.975, 3.099], [6.277, 0.791, 3.099], [1.188, 0.791, 3.1], [6.276, 5.973, 3.1], [2.993, 4.966, 3.691], [8.083, 4.966, 3.691], [2.994, 10.15, 3.691], [8.083, 10.15, 3.691], [10.158, 7.59, 3.924], [5.069, 7.59, 3.924], [10.158, 2.406, 3.924], [5.069, 2.406, 3.925], [1.733, 8.621, 4.218], [6.823, 8.621, 4.218], [6.823, 3.437, 4.218], [1.733, 3.438, 4.218], [3.592, 6.409, 5.028], [8.681, 6.409, 5.028], [3.591, 1.225, 5.029], [8.681, 1.225, 5.029], [4.028, 9.07, 5.305], [9.117, 3.886, 5.32], [0.824, 6.815, 5.809], [5.904, 6.834, 5.823], [7.544, 7.961, 6.193], [2.455, 7.959, 6.185], [4.715, 5.394, 6.639], [9.794, 5.41, 6.646], [6.405, 4.274, 6.923], [1.284, 9.43, 6.947], [8.224, 6.521, 7.599], [3.135, 6.513, 7.599], [3.609, 9.028, 7.85], [8.703, 9.044, 7.91], [0.398, 6.141, 8.467], [5.461, 0.888, 8.49], [2.066, 10.148, 8.8], [7.151, 10.141, 8.828], [9.361, 7.556, 9.258], [4.265, 7.555, 9.229], [0.819, 8.752, 9.622], [5.978, 8.64, 9.53], [2.681, 6.458, 10.202], [7.809, 6.452, 10.18], [8.258, 9.117, 10.55], [3.2, 9.14, 10.398], [10.136, 6.796, 11.106], [4.992, 6.863, 11.092], [6.686, 7.913, 11.397], [1.671, 7.984, 11.399], [8.969, 0.207, 11.884], [3.766, 0.217, 11.876], [5.502, 4.252, 12.079], [0.311, 9.265, 12.288], [7.304, 6.334, 12.601], [2.161, 6.432, 12.708], [9.621, 11.24, 13.941], [2.865, 8.949, 12.831], [0.834, 8.616, 15.082], [0.472, 9.143, 13.281], [2.27, 1.44, 13.655], [7.836, 8.863, 13.6], [4.627, 0.865, 14.18], [7.099, 6.336, 13.549], [9.927, 12.123, 14.27], [9.996, 10.556, 14.543], [2.576, 8.95, 13.767], [5.788, -0.676, 12.979], [4.028, 3.886, 5.305], [9.117, -1.298, 5.32], [0.824, 1.631, 5.809], [5.904, 1.65, 5.823], [7.544, 2.777, 6.194], [2.455, 2.775, 6.185], [4.715, 0.21, 6.639], [9.794, 0.225, 6.646], [6.405, -0.91, 6.923], [1.284, 4.246, 6.947], [8.224, 1.337, 7.599], [3.135, 1.329, 7.6], [3.609, 3.844, 7.85], [8.703, 3.86, 7.911], [0.398, 0.957, 8.467], [5.461, -4.296, 8.49], [2.066, 4.964, 8.8], [7.151, 4.957, 8.828], [9.361, 2.372, 9.258], [4.265, 2.371, 9.229], [0.819, 3.568, 9.622], [5.978, 3.456, 9.53], [2.681, 1.274, 10.202], [7.809, 1.268, 10.18], [8.258, 3.933, 10.55], [3.2, 3.955, 10.398], [10.136, 1.612, 11.106], [4.992, 1.679, 11.092], [6.686, 2.729, 11.397], [1.671, 2.799, 11.399], [8.969, -4.977, 11.884], [3.766, -4.968, 11.876], [5.502, -0.932, 12.079], [0.311, 4.08, 12.288], [7.304, 1.15, 12.601], [2.161, 1.248, 12.708], [9.621, 6.056, 13.941], [2.865, 3.765, 12.831], [0.834, 3.432, 15.082], [0.472, 3.959, 13.282], [2.27, -3.744, 13.655], [4.627, -4.319, 14.18], [7.1, 1.152, 13.55], [9.996, 5.372, 14.543], [2.576, 3.766, 13.767], [5.787, -5.861, 12.979], [7.836, -6.689, 13.6], [-0.252, 6.939, 14.27]], "held_atoms": [0, 1, 2, 3, 4, 5, 6, 7, 8, 9, 10, 11, 12, 13, 14, 15, 16, 17, 18, 19, 20, 21, 22, 23, 24, 25, 26, 27, 28, 29, 30, 31, 32, 33, 34, 35], "kicked_atoms": [74], "direction_of_the_kick": [0, 0, 1], "moves_of_over_0.2_Å_by_the_end_of_the_trial_at_5.597_eV": {"Cl 74": [-0.1, 0.05, 2.99], "H 75": [0.42, 0.57, -0.24], "H 79": [-0.26, -0.15, -0.08], "H 81": [-0.44, 0.05, 0.31], "H 82": [0.49, -0.24, 0.02], "H 124": [-0.25, -0.25, 0.0], "H 131": [-0.63, -0.12, 0.21]}}, "notes_on_the_results": {"doubts": ["The Cl is an ion on the surface, by its Bader charge, and what leaves is taken to be neutral. Unless a proton moves, much of the threshold is the cost of moving an electron."]}, "run_times": ["r²SCAN relaxation in VASP (132 atoms): 772 s on 32 vCPUs (AMD EPYC).", "single point in VASP (r²SCAN), 7 runs (131 to 132 atoms): 224 to 727 s each on 32 vCPUs (AMD EPYC, Intel Xeon).", "single points of a free atom or molecule in VASP, in several spin states (r²SCAN) (1 atoms): 31 s on 16 vCPUs (AMD EPYC).", "a leg of a r²SCAN trajectory in VASP, 4 runs (132 atoms): 1,510 to 3,061 s each on 32 vCPUs (AMD EPYC, Intel Xeon).", "single points in VASP (r²SCAN, r²SCAN+rVV10, PBEsol, RPBE), 2 runs (131 to 132 atoms): 202 to 494 s each on 32 vCPUs (AMD EPYC).", "single points of a free atom or molecule in VASP, in several spin states (r²SCAN, r²SCAN+rVV10, PBEsol, RPBE) (1 atoms): 41 s on 16 vCPUs (AMD EPYC).", "r²SCAN single point in VASP, with Bader's charges by critic2 (132 atoms): 528 s on 32 vCPUs (AMD EPYC).", "single points in VASP (r²SCAN, HSE06), 2 runs (131 to 132 atoms): 819 to 2,243 s each on 32 vCPUs (AMD EPYC).", "single points of a free atom or molecule in VASP, in several spin states (r²SCAN, HSE06) (1 atoms): 42 s on 16 vCPUs (Intel Xeon)."]}